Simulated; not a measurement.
{"material": "amorphous Ta₀.₇Si₀.₃O₂.₃₅ on GaN", "family": "amorphous insulators on GaN and silicon carbide", "design": {"channel": "GaN", "host": "Ta", "guest": "Si", "share": 0.3, "nitrogen": 0}, "what": "one periodic stack of amorphous Ta₀.₇Si₀.₃O₂.₃₅ and GaN(0001), with two interfaces", "formula": "Ga120Ta22H18N120O84Si10", "method": "Quenched from the melt with the learned potential PET-MAD, and partly relaxed in r²SCAN with the channel's inner planes held. The barriers use this stack's line-up, HSE06 edges for the channel, and dielectric-dependent PBE0 edges for the vibrating glass. The channel is two mirrored halves, whose backs are capped with hydrogen and face each other across a gap.", "check_against_measurements": {"summary": "Barriers for holes were compared with 18 photoemission values from three groups, mostly of simple oxides on GaN. A change of insulator within one group's values was 0.63 eV off, against 1.03 eV for predicting no change, but among the metal oxides alone it was hardly better than predicting no change. Barriers for electrons failed the same check (1.6 eV off, no better than no change), and oxynitrides, the interface's own dipole and the other properties are unchecked.", "properties": {"barrier for holes": {"bar": "missed, with an error in a change of 0.63 eV, where 0.5 was allowed and predicting no change gives 1.03", "least_change_taken_as_resolved": "0.65 eV"}}, "failed": {"barrier for electrons": "an error in a change of 1.63 eV, against a bar of 0.50 and 1.60 for predicting no change"}}, "known_limit": "Against 12 measured cases on GaN and SiC, ten of this method's conduction edges were within about 0.8 eV, as often high as low. MgO's was about 3 eV too low, and that of an oxide of Al and Ti 1.5 eV too high. So a change in the barrier for electrons between insulators was no better than predicting none.", "caveats": ["By our own rule, a cell is partly crystallised if its cations' strongest Bragg peak is over half a perfect crystal's. Glassy ones have 0.15 to 0.4 of it, and some lie between.", "The hybrid's gaps of these glasses can miss those of real films by about 2 eV either way. Silica's is 9.9 eV against a measured 8.9 (Afanas'ev and Stesmans, 2000), and MgO's barriers on GaN are 2.3 eV for holes and 0.1 for electrons, against a measured 1.2 and 2.8 (Supardan and colleagues, 2019)."], "against_photoemission": "This very pair wasn't compared. In the check's Ta₂O₅ on GaN, the insulator's conduction edge over the channel's valence edge is 0.78 eV above one group's measured value, and the barrier for holes is 0.44 eV above one group's measured value. This design may miss by another amount.", "quench_ps": 13.8, "partly_crystallised": false, "strongest_bragg_peak_of_the_cations": 0.248, "barriers_ev": {"electrons": 1.978, "holes": 1.059}, "r2scan_gap_at_one_k_point_ev": 1.907, "largest_force_left_ev_angstrom": 0.127, "structure_from_learned_potential": {"lattice_angstrom": [[9.567, 5.524, 0.0], [-9.567, 5.524, 0.0], [0.0, 0.0, 45.743]], "sites_fractional": [["Ga", 0.9949, 0.4978, 0.611], ["Ga", 0.1681, 0.8383, 0.6123], ["Ga", 0.0027, 0.0076, 0.6157], ["Ga", 0.1662, 0.3318, 0.6147], ["Ga", 0.3219, 0.6649, 0.6138], ["Ga", 0.3376, 0.1752, 0.6142], ["Ga", 0.5006, 0.5025, 0.6069], ["Ga", 0.6599, 0.8372, 0.6151], ["Ga", 0.498, 0.0019, 0.6139], ["Ga", 0.6685, 0.3371, 0.6128], ["Ga", 0.8381, 0.6678, 0.6123], ["Ga", 0.8349, 0.1706, 0.6065], ["N", 0.1595, 0.6664, 0.598], ["N", 0.3367, 0.0093, 0.5994], ["N", 0.1689, 0.1696, 0.5997], ["N", 0.3314, 0.501, 0.6006], ["N", 0.4913, 0.8301, 0.5996], ["N", 0.5028, 0.3381, 0.5976], ["N", 0.6689, 0.6725, 0.601], ["N", 0.8311, 0.9994, 0.6002], ["N", 0.667, 0.1691, 0.599], ["N", 0.8307, 0.4995, 0.5974], ["N", 0.0008, 0.8413, 0.6001], ["N", 0.0047, 0.3324, 0.5973], ["Ga", 0.1658, 0.667, 0.5561], ["Ga", 0.3341, 0.0017, 0.5569], ["Ga", 0.1671, 0.1668, 0.5572], ["Ga", 0.3313, 0.5001, 0.5564], ["Ga", 0.4985, 0.8329, 0.5571], ["Ga", 0.5, 0.3322, 0.5555], ["Ga", 0.6687, 0.669, 0.5565], ["Ga", 0.8336, 0.9985, 0.5566], ["Ga", 0.6652, 0.1668, 0.5559], ["Ga", 0.8328, 0.4995, 0.5558], ["Ga", 0.001, 0.8352, 0.557], ["Ga", 0.0019, 0.3341, 0.5552], ["N", 0.0, 0.5, 0.5426], ["N", 0.1667, 0.8333, 0.5426], ["N", 0.0, 0.0, 0.5426], ["N", 0.1667, 0.3333, 0.5426], ["N", 0.3333, 0.6667, 0.5426], ["N", 0.3333, 0.1667, 0.5426], ["N", 0.5, 0.5, 0.5426], ["N", 0.6667, 0.8333, 0.5426], ["N", 0.5, 0.0, 0.5426], ["N", 0.6667, 0.3333, 0.5426], ["N", 0.8333, 0.6667, 0.5426], ["N", 0.8333, 0.1667, 0.5426], ["Ga", 0.0, 0.5, 0.4998], ["Ga", 0.1667, 0.8333, 0.4998], ["Ga", 0.0, 0.0, 0.4998], ["Ga", 0.1667, 0.3333, 0.4998], ["Ga", 0.3333, 0.6667, 0.4998], ["Ga", 0.3333, 0.1667, 0.4998], ["Ga", 0.5, 0.5, 0.4998], ["Ga", 0.6667, 0.8333, 0.4998], ["Ga", 0.5, 0.0, 0.4998], ["Ga", 0.6667, 0.3333, 0.4998], ["Ga", 0.8333, 0.6667, 0.4998], ["Ga", 0.8333, 0.1667, 0.4998], ["N", 0.1667, 0.6667, 0.4858], ["N", 0.3333, 1.0, 0.4858], ["N", 0.1667, 0.1667, 0.4858], ["N", 0.3333, 0.5, 0.4858], ["N", 0.5, 0.8333, 0.4858], ["N", 0.5, 0.3333, 0.4858], ["N", 0.6667, 0.6667, 0.4858], ["N", 0.8333, 1.0, 0.4858], ["N", 0.6667, 0.1667, 0.4858], ["N", 0.8333, 0.5, 0.4858], ["N", 0.0, 0.8333, 0.4858], ["N", 1.0, 0.3333, 0.4858], ["Ga", 0.1667, 0.6667, 0.443], ["Ga", 0.3333, 1.0, 0.443], ["Ga", 0.1667, 0.1667, 0.443], ["Ga", 0.3333, 0.5, 0.443], ["Ga", 0.5, 0.8333, 0.443], ["Ga", 0.5, 0.3333, 0.443], ["Ga", 0.6667, 0.6667, 0.443], ["Ga", 0.8333, 1.0, 0.443], ["Ga", 0.6667, 0.1667, 0.443], ["Ga", 0.8333, 0.5, 0.443], ["Ga", 0.0, 0.8333, 0.443], ["Ga", 1.0, 0.3333, 0.443], ["N", 0.0, 0.5, 0.429], ["N", 0.1667, 0.8333, 0.429], ["N", 0.0, 0.0, 0.429], ["N", 0.1667, 0.3333, 0.429], ["N", 0.3333, 0.6667, 0.429], ["N", 0.3333, 0.1667, 0.429], ["N", 0.5, 0.5, 0.429], ["N", 0.6667, 0.8333, 0.429], ["N", 0.5, 0.0, 0.429], ["N", 0.6667, 0.3333, 0.429], ["N", 0.8333, 0.6667, 0.429], ["N", 0.8333, 0.1667, 0.429], ["Ga", 0.0, 0.5, 0.3863], ["Ga", 0.1667, 0.8333, 0.3863], ["Ga", 0.0, 0.0, 0.3863], ["Ga", 0.1667, 0.3333, 0.3863], ["Ga", 0.3333, 0.6667, 0.3863], ["Ga", 0.3333, 0.1667, 0.3863], ["Ga", 0.5, 0.5, 0.3863], ["Ga", 0.6667, 0.8333, 0.3863], ["Ga", 0.5, 0.0, 0.3863], ["Ga", 0.6667, 0.3333, 0.3863], ["Ga", 0.8333, 0.6667, 0.3863], ["Ga", 0.8333, 0.1667, 0.3863], ["N", 0.1667, 0.6667, 0.3723], ["N", 0.3333, 1.0, 0.3723], ["N", 0.1667, 0.1667, 0.3723], ["N", 0.3333, 0.5, 0.3723], ["N", 0.5, 0.8333, 0.3723], ["N", 0.5, 0.3333, 0.3723], ["N", 0.6667, 0.6667, 0.3723], ["N", 0.8333, 1.0, 0.3723], ["N", 0.6667, 0.1667, 0.3723], ["N", 0.8333, 0.5, 0.3723], ["N", 0.0, 0.8333, 0.3723], ["N", 1.0, 0.3333, 0.3723], ["H", 0.3333, 1.0, 0.35], ["H", 0.1667, 0.1667, 0.35], ["H", 0.3333, 0.5, 0.35], ["H", 0.5, 0.8333, 0.35], ["H", 0.6667, 0.6667, 0.35], ["H", 0.6667, 0.1667, 0.35], ["H", 0.8333, 0.5, 0.35], ["H", 0.0, 0.8333, 0.35], ["H", 1.0, 0.3333, 0.35], ["Ga", 0.9975, 0.5002, 0.9981], ["Ga", 0.1645, 0.8318, 0.0009], ["Ga", 0.0057, 1.0, 0.0015], ["Ga", 0.1665, 0.3346, 0.0021], ["Ga", 0.3333, 0.6671, 0.9999], ["Ga", 0.3318, 0.1695, 0.0014], ["Ga", 0.4987, 0.4997, 0.0026], ["Ga", 0.6715, 0.8355, 0.9988], ["Ga", 0.4995, 0.0033, 0.9984], ["Ga", 0.6634, 0.3304, 0.9989], ["Ga", 0.8323, 0.6644, 0.0022], ["Ga", 0.8391, 0.1642, 0.9973], ["N", 0.1649, 0.6637, 0.0135], ["N", 0.3321, 0.0006, 0.0139], ["N", 0.1673, 0.1692, 0.0157], ["N", 0.3337, 0.5032, 0.015], ["N", 0.5022, 0.8365, 0.0121], ["N", 0.501, 0.3335, 0.0154], ["N", 0.6657, 0.6686, 0.0145], ["N", 0.8372, 0.0002, 0.014], ["N", 0.6715, 0.1663, 0.0122], ["N", 0.8314, 0.4953, 0.0139], ["N", 0.9978, 0.8296, 0.0154], ["N", 0.998, 0.3346, 0.0128], ["Ga", 0.166, 0.6656, 0.0563], ["Ga", 0.3335, 0.0001, 0.0566], ["Ga", 0.167, 0.1669, 0.0575], ["Ga", 0.3334, 0.5008, 0.0573], ["Ga", 0.5008, 0.8342, 0.0558], ["Ga", 0.5007, 0.3332, 0.0573], ["Ga", 0.6667, 0.6676, 0.057], ["Ga", 0.8338, 0.0004, 0.0564], ["Ga", 0.6679, 0.1668, 0.0556], ["Ga", 0.8332, 0.4987, 0.0565], ["Ga", 0.9998, 0.8329, 0.0574], ["Ga", 0.9988, 0.3333, 0.056], ["N", 0.0, 0.5, 0.0708], ["N", 0.1667, 0.8333, 0.0708], ["N", 0.0, 0.0, 0.0708], ["N", 0.1667, 0.3333, 0.0708], ["N", 0.3333, 0.6667, 0.0708], ["N", 0.3333, 0.1667, 0.0708], ["N", 0.5, 0.5, 0.0708], ["N", 0.6667, 0.8333, 0.0708], ["N", 0.5, 0.0, 0.0708], ["N", 0.6667, 0.3333, 0.0708], ["N", 0.8333, 0.6667, 0.0708], ["N", 0.8333, 0.1667, 0.0708], ["Ga", 0.0, 0.5, 0.1136], ["Ga", 0.1667, 0.8333, 0.1136], ["Ga", 0.0, 0.0, 0.1136], ["Ga", 0.1667, 0.3333, 0.1136], ["Ga", 0.3333, 0.6667, 0.1136], ["Ga", 0.3333, 0.1667, 0.1136], ["Ga", 0.5, 0.5, 0.1136], ["Ga", 0.6667, 0.8333, 0.1136], ["Ga", 0.5, 0.0, 0.1136], ["Ga", 0.6667, 0.3333, 0.1136], ["Ga", 0.8333, 0.6667, 0.1136], ["Ga", 0.8333, 0.1667, 0.1136], ["N", 0.1667, 0.6667, 0.1275], ["N", 0.3333, 1.0, 0.1275], ["N", 0.1667, 0.1667, 0.1275], ["N", 0.3333, 0.5, 0.1275], ["N", 0.5, 0.8333, 0.1275], ["N", 0.5, 0.3333, 0.1275], ["N", 0.6667, 0.6667, 0.1275], ["N", 0.8333, 1.0, 0.1275], ["N", 0.6667, 0.1667, 0.1275], ["N", 0.8333, 0.5, 0.1275], ["N", 0.0, 0.8333, 0.1275], ["N", 1.0, 0.3333, 0.1275], ["Ga", 0.1667, 0.6667, 0.1703], ["Ga", 0.3333, 1.0, 0.1703], ["Ga", 0.1667, 0.1667, 0.1703], ["Ga", 0.3333, 0.5, 0.1703], ["Ga", 0.5, 0.8333, 0.1703], ["Ga", 0.5, 0.3333, 0.1703], ["Ga", 0.6667, 0.6667, 0.1703], ["Ga", 0.8333, 1.0, 0.1703], ["Ga", 0.6667, 0.1667, 0.1703], ["Ga", 0.8333, 0.5, 0.1703], ["Ga", 0.0, 0.8333, 0.1703], ["Ga", 1.0, 0.3333, 0.1703], ["N", 0.0, 0.5, 0.1843], ["N", 0.1667, 0.8333, 0.1843], ["N", 0.0, 0.0, 0.1843], ["N", 0.1667, 0.3333, 0.1843], ["N", 0.3333, 0.6667, 0.1843], ["N", 0.3333, 0.1667, 0.1843], ["N", 0.5, 0.5, 0.1843], ["N", 0.6667, 0.8333, 0.1843], ["N", 0.5, 0.0, 0.1843], ["N", 0.6667, 0.3333, 0.1843], ["N", 0.8333, 0.6667, 0.1843], ["N", 0.8333, 0.1667, 0.1843], ["Ga", 0.0, 0.5, 0.2271], ["Ga", 0.1667, 0.8333, 0.2271], ["Ga", 0.0, 0.0, 0.2271], ["Ga", 0.1667, 0.3333, 0.2271], ["Ga", 0.3333, 0.6667, 0.2271], ["Ga", 0.3333, 0.1667, 0.2271], ["Ga", 0.5, 0.5, 0.2271], ["Ga", 0.6667, 0.8333, 0.2271], ["Ga", 0.5, 0.0, 0.2271], ["Ga", 0.6667, 0.3333, 0.2271], ["Ga", 0.8333, 0.6667, 0.2271], ["Ga", 0.8333, 0.1667, 0.2271], ["N", 0.1667, 0.6667, 0.2411], ["N", 0.3333, 1.0, 0.2411], ["N", 0.1667, 0.1667, 0.2411], ["N", 0.3333, 0.5, 0.2411], ["N", 0.5, 0.8333, 0.2411], ["N", 0.5, 0.3333, 0.2411], ["N", 0.6667, 0.6667, 0.2411], ["N", 0.8333, 1.0, 0.2411], ["N", 0.6667, 0.1667, 0.2411], ["N", 0.8333, 0.5, 0.2411], ["N", 0.0, 0.8333, 0.2411], ["N", 1.0, 0.3333, 0.2411], ["H", 0.3333, 1.0, 0.2634], ["H", 0.1667, 0.1667, 0.2634], ["H", 0.3333, 0.5, 0.2634], ["H", 0.5, 0.8333, 0.2634], ["H", 0.6667, 0.6667, 0.2634], ["H", 0.6667, 0.1667, 0.2634], ["H", 0.8333, 0.5, 0.2634], ["H", 0.0, 0.8333, 0.2634], ["H", 1.0, 0.3333, 0.2634], ["Si", 0.2288, 0.7448, 0.6711], ["O", 0.1356, 0.7135, 0.7487], ["O", 0.2484, 0.2794, 0.8445], ["O", 0.5133, 0.8032, 0.8052], ["Si", 0.8563, 0.5454, 0.8131], ["O", 0.9672, 0.2267, 0.6904], ["O", 0.8961, 0.1709, 0.7496], ["Ta", 0.0512, 0.8933, 0.8245], ["Ta", 0.8106, 0.2323, 0.7246], ["O", 0.3112, 0.3888, 0.7431], ["O", 0.1412, 0.8149, 0.9616], ["O", 0.5266, 0.2213, 0.8481], ["O", 0.9626, 0.4227, 0.6473], ["O", 0.2116, 0.8517, 0.6505], ["O", 0.9124, 0.8993, 0.7506], ["O", 0.3285, 0.669, 0.9594], ["Ta", 0.0719, 0.4389, 0.6802], ["O", 0.3452, 0.2047, 0.9616], ["O", 0.5174, 0.5195, 0.6792], ["O", 0.492, 0.0407, 0.9594], ["O", 0.8705, 0.1425, 0.9577], ["O", 0.012, 0.0503, 0.6545], ["O", 0.1558, 0.3294, 0.6559], ["O", 0.8753, 0.6443, 0.6498], ["O", 0.2561, 0.0271, 0.8211], ["O", 0.4828, 0.3438, 0.9175], ["Ta", 0.0616, 0.8356, 0.7437], ["O", 0.0236, 0.2742, 0.8499], ["Ta", 0.7031, 0.4783, 0.7476], ["O", 0.7693, 0.0267, 0.7953], ["O", 0.5409, 0.0845, 0.8023], ["O", 0.5569, 0.7577, 0.7066], ["O", 0.3523, 0.5014, 0.9151], ["Ta", 0.285, 0.2052, 0.7398], ["Ta", 0.5198, 0.3476, 0.6779], ["O", 0.4599, 0.3632, 0.8138], ["Ta", 0.6229, 0.9933, 0.8208], ["O", 0.7655, 0.465, 0.9107], ["Ta", 0.8839, 0.6401, 0.6899], ["O", 0.7189, 0.7944, 0.8531], ["O", 0.8014, 0.6287, 0.9629], ["Si", 0.5259, 0.8926, 0.8905], ["O", 0.5261, 0.0066, 0.6527], ["Si", 0.2656, 0.5062, 0.7414], ["O", 0.5159, 0.9242, 0.857], ["O", 0.3845, 0.85, 0.9094], ["O", 0.9319, 0.924, 0.9169], ["Si", 0.1157, 0.604, 0.7747], ["O", 0.1236, 0.4742, 0.7593], ["O", 0.9271, 0.6961, 0.8309], ["Si", 0.0786, 0.1799, 0.6769], ["Si", 0.3794, 0.6659, 0.7925], ["Si", 0.3692, 0.4231, 0.8287], ["O", 0.436, 0.5363, 0.8541], ["Ta", 0.4694, 0.1582, 0.9336], ["O", 0.3876, 0.6491, 0.7569], ["Ta", 0.9631, 0.5312, 0.9183], ["O", 0.0567, 0.0019, 0.9636], ["O", 0.228, 0.5087, 0.7071], ["O", 0.8747, 0.3564, 0.8858], ["O", 0.975, 0.4944, 0.9567], ["O", 0.4489, 0.2554, 0.7132], ["Si", 0.8843, 0.2292, 0.8692], ["O", 0.6721, 0.0721, 0.705], ["Ta", 0.0919, 0.9055, 0.9336], ["Ta", 0.6077, 0.6456, 0.8738], ["O", 0.7338, 0.5182, 0.7885], ["Ta", 0.6806, 0.3471, 0.8708], ["O", 0.0131, 0.7162, 0.913], ["O", 0.6289, 0.3261, 0.9588], ["O", 0.0791, 0.6304, 0.6854], ["O", 0.6723, 0.6493, 0.9133], ["O", 0.1723, 0.177, 0.7031], ["Ta", 0.8173, 0.9936, 0.9316], ["O", 0.1266, 0.1569, 0.7679], ["O", 0.8756, 0.6247, 0.7384], ["O", 0.4938, 0.4938, 0.9619], ["O", 0.6491, 0.4956, 0.8656], ["O", 0.9221, 0.1379, 0.8927], ["O", 0.2729, 0.0286, 0.9193], ["O", 0.1421, 0.5611, 0.9047], ["O", 0.7987, 0.419, 0.8361], ["O", 0.9257, 0.4077, 0.7077], ["O", 0.9599, 0.9827, 0.8116], ["Ta", 0.6539, 0.5108, 0.9391], ["O", 0.1915, 0.2225, 0.9069], ["Ta", 0.3151, 0.3401, 0.937], ["O", 0.766, 0.7198, 0.6934], ["O", 0.0685, 0.8454, 0.7864], ["Ta", 0.3247, 0.6559, 0.9198], ["O", 0.5957, 0.5608, 0.7354], ["O", 0.644, 0.3321, 0.6519], ["O", 0.3696, 0.2457, 0.6517], ["O", 0.5846, 0.1888, 0.9013], ["O", 0.3365, 0.5097, 0.8044], ["Si", 0.606, 0.6445, 0.7044], ["Ta", 0.9346, 0.0453, 0.7735], ["O", 0.971, 0.5398, 0.7921], ["O", 0.7137, 0.4599, 0.7011], ["O", 0.6394, 0.8474, 0.6541], ["Ta", 0.4295, 0.1749, 0.811], ["O", 0.6702, 0.984, 0.908], ["O", 0.7487, 0.1461, 0.8486], ["O", 0.0275, 0.8179, 0.7023], ["O", 0.0711, 0.9955, 0.8623], ["O", 0.1887, 0.3437, 0.9627], ["O", 0.4994, 0.7312, 0.8931], ["O", 0.2565, 0.6298, 0.6523], ["O", 0.4131, 0.211, 0.7701], ["Ta", 0.1014, 0.173, 0.8709], ["O", 0.7157, 0.3045, 0.7462], ["Ta", 0.5553, 0.906, 0.6828], ["O", 0.7069, 0.8571, 0.9589], ["O", 0.2181, 0.0047, 0.7377], ["O", 0.2429, 0.6839, 0.7979], ["O", 0.3611, 0.8248, 0.6927]]}, "structure_after_r2scan": {"lattice_angstrom": [[9.567, 5.524, 0.0], [-9.567, 5.524, 0.0], [0.0, 0.0, 45.743]], "sites_fractional": [["Ga", 0.9957, 0.4967, 0.6116], ["Ga", 0.1692, 0.8372, 0.6131], ["Ga", 0.0027, 0.0063, 0.6159], ["Ga", 0.1665, 0.3303, 0.6152], ["Ga", 0.3239, 0.6646, 0.6141], ["Ga", 0.338, 0.1736, 0.6145], ["Ga", 0.501, 0.5012, 0.6085], ["Ga", 0.6609, 0.8354, 0.6153], ["Ga", 0.4993, 0.9998, 0.6141], ["Ga", 0.6684, 0.3344, 0.6131], ["Ga", 0.8394, 0.6662, 0.6131], ["Ga", 0.8353, 0.1696, 0.6074], ["N", 0.1607, 0.6657, 0.5983], ["N", 0.3375, 0.0077, 0.5996], ["N", 0.1693, 0.1686, 0.5999], ["N", 0.3318, 0.4999, 0.6008], ["N", 0.4928, 0.8286, 0.5995], ["N", 0.5032, 0.3373, 0.598], ["N", 0.67, 0.6704, 0.6011], ["N", 0.8317, 0.9987, 0.6002], ["N", 0.6673, 0.1671, 0.5989], ["N", 0.8313, 0.4977, 0.5977], ["N", 0.0019, 0.8401, 0.6004], ["N", 0.0052, 0.3313, 0.5976], ["Ga", 0.1659, 0.667, 0.5564], ["Ga", 0.3342, 0.0015, 0.5571], ["Ga", 0.1671, 0.1669, 0.5574], ["Ga", 0.3316, 0.4999, 0.5568], ["Ga", 0.4987, 0.8327, 0.5572], ["Ga", 0.5001, 0.3325, 0.5559], ["Ga", 0.6684, 0.6683, 0.5569], ["Ga", 0.8336, 0.9986, 0.5568], ["Ga", 0.6654, 0.1666, 0.5561], ["Ga", 0.8329, 0.4994, 0.5561], ["Ga", 0.0011, 0.8351, 0.5574], ["Ga", 0.0019, 0.334, 0.5555], ["N", 0.0, 0.5, 0.5426], ["N", 0.1667, 0.8333, 0.5426], ["N", 0.0, 0.0, 0.5426], ["N", 0.1667, 0.3333, 0.5426], ["N", 0.3333, 0.6667, 0.5426], ["N", 0.3333, 0.1667, 0.5426], ["N", 0.5, 0.5, 0.5426], ["N", 0.6667, 0.8333, 0.5426], ["N", 0.5, 0.0, 0.5426], ["N", 0.6667, 0.3333, 0.5426], ["N", 0.8333, 0.6667, 0.5426], ["N", 0.8333, 0.1667, 0.5426], ["Ga", 0.0, 0.5, 0.4998], ["Ga", 0.1667, 0.8333, 0.4998], ["Ga", 0.0, 0.0, 0.4998], ["Ga", 0.1667, 0.3333, 0.4998], ["Ga", 0.3333, 0.6667, 0.4998], ["Ga", 0.3333, 0.1667, 0.4998], ["Ga", 0.5, 0.5, 0.4998], ["Ga", 0.6667, 0.8333, 0.4998], ["Ga", 0.5, 0.0, 0.4998], ["Ga", 0.6667, 0.3333, 0.4998], ["Ga", 0.8333, 0.6667, 0.4998], ["Ga", 0.8333, 0.1667, 0.4998], ["N", 0.1667, 0.6667, 0.4858], ["N", 0.3333, 1.0, 0.4858], ["N", 0.1667, 0.1667, 0.4858], ["N", 0.3333, 0.5, 0.4858], ["N", 0.5, 0.8333, 0.4858], ["N", 0.5, 0.3333, 0.4858], ["N", 0.6667, 0.6667, 0.4858], ["N", 0.8333, 1.0, 0.4858], ["N", 0.6667, 0.1667, 0.4858], ["N", 0.8333, 0.5, 0.4858], ["N", 0.0, 0.8333, 0.4858], ["N", 1.0, 0.3333, 0.4858], ["Ga", 0.1667, 0.6667, 0.443], ["Ga", 0.3333, 1.0, 0.443], ["Ga", 0.1667, 0.1667, 0.443], ["Ga", 0.3333, 0.5, 0.443], ["Ga", 0.5, 0.8333, 0.443], ["Ga", 0.5, 0.3333, 0.443], ["Ga", 0.6667, 0.6667, 0.443], ["Ga", 0.8333, 1.0, 0.443], ["Ga", 0.6667, 0.1667, 0.443], ["Ga", 0.8333, 0.5, 0.443], ["Ga", 0.0, 0.8333, 0.443], ["Ga", 1.0, 0.3333, 0.443], ["N", 0.0, 0.5, 0.429], ["N", 0.1667, 0.8333, 0.429], ["N", 0.0, 0.0, 0.429], ["N", 0.1667, 0.3333, 0.429], ["N", 0.3333, 0.6667, 0.429], ["N", 0.3333, 0.1667, 0.429], ["N", 0.5, 0.5, 0.429], ["N", 0.6667, 0.8333, 0.429], ["N", 0.5, 0.0, 0.429], ["N", 0.6667, 0.3333, 0.429], ["N", 0.8333, 0.6667, 0.429], ["N", 0.8333, 0.1667, 0.429], ["Ga", 0.0, 0.5, 0.3863], ["Ga", 0.1667, 0.8333, 0.3863], ["Ga", 0.0, 0.0, 0.3863], ["Ga", 0.1667, 0.3333, 0.3863], ["Ga", 0.3333, 0.6667, 0.3863], ["Ga", 0.3333, 0.1667, 0.3863], ["Ga", 0.5, 0.5, 0.3863], ["Ga", 0.6667, 0.8333, 0.3863], ["Ga", 0.5, 0.0, 0.3863], ["Ga", 0.6667, 0.3333, 0.3863], ["Ga", 0.8333, 0.6667, 0.3863], ["Ga", 0.8333, 0.1667, 0.3863], ["N", 0.1667, 0.6667, 0.3723], ["N", 0.3333, 1.0, 0.3723], ["N", 0.1667, 0.1667, 0.3723], ["N", 0.3333, 0.5, 0.3723], ["N", 0.5, 0.8333, 0.3723], ["N", 0.5, 0.3333, 0.3723], ["N", 0.6667, 0.6667, 0.3723], ["N", 0.8333, 1.0, 0.3723], ["N", 0.6667, 0.1667, 0.3723], ["N", 0.8333, 0.5, 0.3723], ["N", 0.0, 0.8333, 0.3723], ["N", 1.0, 0.3333, 0.3723], ["H", 0.3333, 1.0, 0.35], ["H", 0.1667, 0.1667, 0.35], ["H", 0.3333, 0.5, 0.35], ["H", 0.5, 0.8333, 0.35], ["H", 0.6667, 0.6667, 0.35], ["H", 0.6667, 0.1667, 0.35], ["H", 0.8333, 0.5, 0.35], ["H", 0.0, 0.8333, 0.35], ["H", 1.0, 0.3333, 0.35], ["Ga", 0.9971, 0.4992, 0.9982], ["Ga", 0.1639, 0.831, 0.0011], ["Ga", 0.0056, 0.999, 0.0013], ["Ga", 0.1664, 0.3333, 0.002], ["Ga", 0.333, 0.6665, 0.9999], ["Ga", 0.3317, 0.1686, 0.0015], ["Ga", 0.4984, 0.4986, 0.0025], ["Ga", 0.6712, 0.8348, 0.9989], ["Ga", 0.4991, 0.0022, 0.9989], ["Ga", 0.6631, 0.3293, 0.9992], ["Ga", 0.8314, 0.6632, 0.0022], ["Ga", 0.8386, 0.1628, 0.9973], ["N", 0.1647, 0.663, 0.0135], ["N", 0.3318, 0.9999, 0.014], ["N", 0.167, 0.168, 0.0157], ["N", 0.3335, 0.5024, 0.0149], ["N", 0.502, 0.8355, 0.0123], ["N", 0.5007, 0.3327, 0.0154], ["N", 0.6653, 0.6676, 0.0145], ["N", 0.8373, 0.9995, 0.014], ["N", 0.6714, 0.1654, 0.0123], ["N", 0.8314, 0.4945, 0.014], ["N", 0.997, 0.8286, 0.0154], ["N", 0.998, 0.3335, 0.0128], ["Ga", 0.1659, 0.6655, 0.0563], ["Ga", 0.3334, 0.0001, 0.0566], ["Ga", 0.1669, 0.1668, 0.0575], ["Ga", 0.3334, 0.5006, 0.0571], ["Ga", 0.5007, 0.834, 0.0558], ["Ga", 0.5005, 0.3332, 0.0573], ["Ga", 0.6666, 0.6675, 0.0569], ["Ga", 0.8339, 0.0003, 0.0563], ["Ga", 0.6679, 0.1667, 0.0556], ["Ga", 0.8331, 0.4986, 0.0565], ["Ga", 0.9996, 0.8329, 0.0573], ["Ga", 0.9988, 0.3332, 0.056], ["N", 0.0, 0.5, 0.0708], ["N", 0.1667, 0.8333, 0.0708], ["N", 0.0, 0.0, 0.0708], ["N", 0.1667, 0.3333, 0.0708], ["N", 0.3333, 0.6667, 0.0708], ["N", 0.3333, 0.1667, 0.0708], ["N", 0.5, 0.5, 0.0708], ["N", 0.6667, 0.8333, 0.0708], ["N", 0.5, 0.0, 0.0708], ["N", 0.6667, 0.3333, 0.0708], ["N", 0.8333, 0.6667, 0.0708], ["N", 0.8333, 0.1667, 0.0708], ["Ga", 0.0, 0.5, 0.1136], ["Ga", 0.1667, 0.8333, 0.1136], ["Ga", 0.0, 0.0, 0.1136], ["Ga", 0.1667, 0.3333, 0.1136], ["Ga", 0.3333, 0.6667, 0.1136], ["Ga", 0.3333, 0.1667, 0.1136], ["Ga", 0.5, 0.5, 0.1136], ["Ga", 0.6667, 0.8333, 0.1136], ["Ga", 0.5, 0.0, 0.1136], ["Ga", 0.6667, 0.3333, 0.1136], ["Ga", 0.8333, 0.6667, 0.1136], ["Ga", 0.8333, 0.1667, 0.1136], ["N", 0.1667, 0.6667, 0.1275], ["N", 0.3333, 1.0, 0.1275], ["N", 0.1667, 0.1667, 0.1275], ["N", 0.3333, 0.5, 0.1275], ["N", 0.5, 0.8333, 0.1275], ["N", 0.5, 0.3333, 0.1275], ["N", 0.6667, 0.6667, 0.1275], ["N", 0.8333, 1.0, 0.1275], ["N", 0.6667, 0.1667, 0.1275], ["N", 0.8333, 0.5, 0.1275], ["N", 0.0, 0.8333, 0.1275], ["N", 1.0, 0.3333, 0.1275], ["Ga", 0.1667, 0.6667, 0.1703], ["Ga", 0.3333, 1.0, 0.1703], ["Ga", 0.1667, 0.1667, 0.1703], ["Ga", 0.3333, 0.5, 0.1703], ["Ga", 0.5, 0.8333, 0.1703], ["Ga", 0.5, 0.3333, 0.1703], ["Ga", 0.6667, 0.6667, 0.1703], ["Ga", 0.8333, 1.0, 0.1703], ["Ga", 0.6667, 0.1667, 0.1703], ["Ga", 0.8333, 0.5, 0.1703], ["Ga", 0.0, 0.8333, 0.1703], ["Ga", 1.0, 0.3333, 0.1703], ["N", 0.0, 0.5, 0.1843], ["N", 0.1667, 0.8333, 0.1843], ["N", 0.0, 0.0, 0.1843], ["N", 0.1667, 0.3333, 0.1843], ["N", 0.3333, 0.6667, 0.1843], ["N", 0.3333, 0.1667, 0.1843], ["N", 0.5, 0.5, 0.1843], ["N", 0.6667, 0.8333, 0.1843], ["N", 0.5, 0.0, 0.1843], ["N", 0.6667, 0.3333, 0.1843], ["N", 0.8333, 0.6667, 0.1843], ["N", 0.8333, 0.1667, 0.1843], ["Ga", 0.0, 0.5, 0.2271], ["Ga", 0.1667, 0.8333, 0.2271], ["Ga", 0.0, 0.0, 0.2271], ["Ga", 0.1667, 0.3333, 0.2271], ["Ga", 0.3333, 0.6667, 0.2271], ["Ga", 0.3333, 0.1667, 0.2271], ["Ga", 0.5, 0.5, 0.2271], ["Ga", 0.6667, 0.8333, 0.2271], ["Ga", 0.5, 0.0, 0.2271], ["Ga", 0.6667, 0.3333, 0.2271], ["Ga", 0.8333, 0.6667, 0.2271], ["Ga", 0.8333, 0.1667, 0.2271], ["N", 0.1667, 0.6667, 0.2411], ["N", 0.3333, 1.0, 0.2411], ["N", 0.1667, 0.1667, 0.2411], ["N", 0.3333, 0.5, 0.2411], ["N", 0.5, 0.8333, 0.2411], ["N", 0.5, 0.3333, 0.2411], ["N", 0.6667, 0.6667, 0.2411], ["N", 0.8333, 1.0, 0.2411], ["N", 0.6667, 0.1667, 0.2411], ["N", 0.8333, 0.5, 0.2411], ["N", 0.0, 0.8333, 0.2411], ["N", 1.0, 0.3333, 0.2411], ["H", 0.3333, 1.0, 0.2634], ["H", 0.1667, 0.1667, 0.2634], ["H", 0.3333, 0.5, 0.2634], ["H", 0.5, 0.8333, 0.2634], ["H", 0.6667, 0.6667, 0.2634], ["H", 0.6667, 0.1667, 0.2634], ["H", 0.8333, 0.5, 0.2634], ["H", 0.0, 0.8333, 0.2634], ["H", 1.0, 0.3333, 0.2634], ["Si", 0.2348, 0.7471, 0.6718], ["O", 0.135, 0.7047, 0.7491], ["O", 0.2446, 0.2681, 0.843], ["O", 0.5168, 0.799, 0.8051], ["Si", 0.8572, 0.5356, 0.8132], ["O", 0.9705, 0.2261, 0.691], ["O", 0.8973, 0.1637, 0.75], ["Ta", 0.0527, 0.8826, 0.8256], ["Ta", 0.8177, 0.2256, 0.7238], ["O", 0.3119, 0.3811, 0.7437], ["O", 0.1401, 0.8146, 0.9619], ["O", 0.5233, 0.2152, 0.849], ["O", 0.9684, 0.4247, 0.648], ["O", 0.2133, 0.8512, 0.6512], ["O", 0.9131, 0.8914, 0.7521], ["O", 0.3276, 0.6665, 0.9596], ["Ta", 0.0774, 0.4405, 0.681], ["O", 0.3451, 0.201, 0.9616], ["O", 0.5192, 0.5118, 0.6785], ["O", 0.49, 0.0356, 0.9598], ["O", 0.8673, 0.1388, 0.9578], ["O", 0.0101, 0.0498, 0.6546], ["O", 0.1584, 0.3279, 0.6564], ["O", 0.8793, 0.6418, 0.6501], ["O", 0.2572, 0.0186, 0.8215], ["O", 0.4827, 0.3393, 0.9176], ["Ta", 0.0604, 0.8269, 0.7449], ["O", 0.0221, 0.2673, 0.8496], ["Ta", 0.702, 0.467, 0.7475], ["O", 0.776, 0.0263, 0.7968], ["O", 0.5429, 0.0813, 0.803], ["O", 0.5539, 0.7462, 0.7063], ["O", 0.3543, 0.4998, 0.9158], ["Ta", 0.2856, 0.1972, 0.7406], ["Ta", 0.5209, 0.3393, 0.6781], ["O", 0.4637, 0.3591, 0.8142], ["Ta", 0.624, 0.9879, 0.8212], ["O", 0.7648, 0.4591, 0.9109], ["Ta", 0.8867, 0.6352, 0.6905], ["O", 0.7128, 0.7913, 0.8531], ["O", 0.7986, 0.6251, 0.963], ["Si", 0.5243, 0.8866, 0.8903], ["O", 0.5287, 0.9979, 0.6526], ["Si", 0.2693, 0.5006, 0.7419], ["O", 0.5135, 0.9185, 0.8568], ["O", 0.3835, 0.8465, 0.9091], ["O", 0.9287, 0.9174, 0.9169], ["Si", 0.118, 0.5966, 0.7752], ["O", 0.1276, 0.4674, 0.76], ["O", 0.9253, 0.6845, 0.8315], ["Si", 0.0808, 0.178, 0.6772], ["Si", 0.3829, 0.6612, 0.7926], ["Si", 0.3689, 0.4151, 0.8289], ["O", 0.4315, 0.5217, 0.8557], ["Ta", 0.4687, 0.1533, 0.9339], ["O", 0.3916, 0.6433, 0.7571], ["Ta", 0.963, 0.5259, 0.9182], ["O", 0.0553, 0.0003, 0.9633], ["O", 0.2337, 0.5064, 0.7075], ["O", 0.8748, 0.3506, 0.886], ["O", 0.9754, 0.4924, 0.9569], ["O", 0.4482, 0.2473, 0.7132], ["Si", 0.8852, 0.224, 0.8693], ["O", 0.679, 0.0626, 0.7047], ["Ta", 0.0902, 0.902, 0.9334], ["Ta", 0.6066, 0.6396, 0.8737], ["O", 0.7359, 0.5072, 0.7882], ["Ta", 0.6813, 0.3417, 0.8711], ["O", 0.0118, 0.711, 0.9134], ["O", 0.6282, 0.3225, 0.9592], ["O", 0.0858, 0.6308, 0.6862], ["O", 0.6697, 0.6448, 0.9132], ["O", 0.1712, 0.1705, 0.7035], ["Ta", 0.816, 0.99, 0.9316], ["O", 0.1293, 0.1511, 0.7692], ["O", 0.8748, 0.6154, 0.7384], ["O", 0.4937, 0.4889, 0.9619], ["O", 0.6537, 0.4929, 0.8656], ["O", 0.9232, 0.1331, 0.8929], ["O", 0.273, 0.0248, 0.9196], ["O", 0.1409, 0.5552, 0.9047], ["O", 0.7979, 0.4081, 0.8361], ["O", 0.9327, 0.4084, 0.7085], ["O", 0.9616, 0.9717, 0.8123], ["Ta", 0.6533, 0.5059, 0.9389], ["O", 0.1939, 0.2212, 0.9057], ["Ta", 0.3147, 0.3365, 0.9366], ["O", 0.7673, 0.7128, 0.6939], ["O", 0.0669, 0.8325, 0.7873], ["Ta", 0.3234, 0.6527, 0.9198], ["O", 0.5962, 0.5522, 0.735], ["O", 0.642, 0.3182, 0.652], ["O", 0.368, 0.2407, 0.6521], ["O", 0.5854, 0.1847, 0.9018], ["O", 0.3406, 0.5069, 0.8052], ["Si", 0.606, 0.6351, 0.7041], ["Ta", 0.9373, 0.0388, 0.7747], ["O", 0.9745, 0.5308, 0.793], ["O", 0.7135, 0.4525, 0.7006], ["O", 0.6432, 0.8398, 0.6543], ["Ta", 0.43, 0.1689, 0.8117], ["O", 0.6674, 0.9781, 0.9082], ["O", 0.7462, 0.139, 0.8499], ["O", 0.0266, 0.8127, 0.7032], ["O", 0.0724, 0.9856, 0.863], ["O", 0.188, 0.3373, 0.9627], ["O", 0.497, 0.7255, 0.8929], ["O", 0.2661, 0.6348, 0.653], ["O", 0.4153, 0.2076, 0.7702], ["Ta", 0.1004, 0.1647, 0.8703], ["O", 0.7196, 0.2969, 0.7451], ["Ta", 0.5576, 0.8982, 0.6831], ["O", 0.7063, 0.8545, 0.9591], ["O", 0.2175, 0.9965, 0.7391], ["O", 0.2461, 0.6784, 0.798], ["O", 0.3652, 0.8271, 0.6939]]}, "definitions": "The barrier for holes is the channel's valence edge less the insulator's, and that for electrons is the insulator's conduction edge less the channel's. By our own rule, the glass's valence edge passes over one filled level for every 20 anions, which in oxides usually puts it 0.2 to 0.7 eV under the highest, and with nitrogen can put it further. Its conduction edge passes over up to as many empty levels that are spread over fewer than ten atoms.", "run_times": ["r²SCAN and HSE06 on the channel's crystal (4 atoms): 11 s on 16 vCPUs (Intel Xeon).", "melt, quench and vibrations of the glass with PET-MAD, 6 runs (104 atoms): 1,249 to 1,874 s each on 4 vCPUs (AMD EPYC, Intel Xeon).", "r²SCAN relaxation of the glass in the DFT code, 6 runs (104 atoms): 142 to 403 s each on 16 vCPUs (AMD EPYC, Intel Xeon).", "levels of the glass in the DFT code, once with HSE06 and twice with dielectric-dependent PBE0, 6 runs (104 atoms): 232 to 567 s each on 16 vCPUs (AMD EPYC, Intel Xeon).", "melt and quench of the insulator on the channel with PET-MAD, 10 runs (284 atoms): 684 to 1,584 s each on 16 vCPUs (AMD EPYC, Intel Xeon).", "r²SCAN relaxation of the stack in the DFT code, 10 runs (374 atoms): 424 to 780 s each on 16 vCPUs (AMD EPYC)."]}